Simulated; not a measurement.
{"formula": "Li4PoO4", "space_group": "Cmcm", "property": "effective masses", "method": {"name": "r²SCAN without spin–orbit coupling or phonons, as the bare bands' conductivity masses, averaged over each edge's carriers at 300 K", "program": "The DFT code and BoltzTraP2 26.3.1", "known_error": "Without spin–orbit coupling, masses in compounds of Tl, Pb, Bi, Po or At can be far off, and in our tests on two lead chalcogenides were about four times the measured ones or more."}, "notes": ["A carrier's mass is the harmonic mean over directions.", "The distance to the next band is the least at one k-point, among the states within 0.1 eV of the edge.", "Spin–orbit coupling on its heavy atoms can change the masses markedly.", "Coordinates of k are in the reciprocal axes of the conventional cell.", "The remaining notes are on the crystal's structure and ground state.", "Nearly all the compounds of Po from which the hull is built are copies of like elements' compounds, so a missing competing phase is likelier than usual.", "Without spin–orbit coupling, the gap in r²SCAN of a compound of Pb, Bi or Po can be far wider than the real one, as it is in PbTe and Bi₂Te₃.", "With spin–orbit coupling a gap in r²SCAN is usually too narrow, so it needn't be nearer the real one than the gap without."], "values": {"electron_mass_mₑ": 1.2, "electron_masses_by_direction_mₑ": {"along c": 0.58, "along a": 2.4, "along b": 2.5}, "electron_density_of_states_mass_mₑ": 2.1, "effective_density_of_conduction_states_at_300_K_per_cm3": 7.9e+19, "conduction_bottom_at": "near k = (0, 0, 0.16)", "distance_to_the_next_conduction_band_eV": 0.2, "hole_mass_mₑ": 1.8, "hole_masses_by_direction_mₑ": {"along a": 1.1, "along c": 2.2, "along b": 3.4}, "hole_density_of_states_mass_mₑ": 1.8, "effective_density_of_valence_states_at_300_K_per_cm3": 6.2e+19, "valence_top_at": "Γ", "distance_to_the_next_valence_band_eV": 0.62}, "structure": {"cell": {"a": 8.881, "b": 7.205, "c": 6.308}, "sites": [["Li", "8e", 0.1471, 0, 0], ["Li", "8g", 0.1536, 0.2612, 0.25], ["Po", "4c", 0, 0.618, 0.25], ["O", "8f", 0, 0.2112, 0.008], ["O", "8g", 0.2364, 0.5315, 0.25]], "relaxed_in": "r²SCAN", "starting_structure": "a guess, made by putting other elements into another crystal's structure, with its cell estimated from like compounds, by learned potentials and a fit to DFT's volumes"}, "ground_state": {"method": "r²SCAN", "program": "dft", "energy_above_hull_meV_per_atom": 23, "magnetic_order": "none"}, "run_times": {"this_property": ["r²SCAN single point with band energies, 6 runs (18 atoms, 48 k-points): from 10 s (bands at 58 k-points) to 22 s (bands at 258 k-points) on 16 vCPUs (Intel Xeon), summing to 95 s.", "r²SCAN single point with band energies (18 atoms, 48 k-points, bands at 1 k-point): 5 s on 4 vCPUs (AMD EPYC).", "BoltzTraP2, band interpolation and Boltzmann transport (18 atoms, 4 bands, 656 irreducible k-points): 41 s on 4 vCPUs (AMD EPYC).", "Together these used 28 vCPU-minutes."]}}